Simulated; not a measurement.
{"formula": "Hf3Nb2Sn3", "space_group": "P6_3/mcm", "property": "optical response and colour of a metal", "method": {"name": "r²SCAN", "program": "dft", "known_error": "In our tests on 21 metals, its reflectance near 633 nm missed the measured one by 4 percentage points in the median, but by 19 to 28 in copper, TiN and AuAl₂, and in an earlier test by 38 in VN."}, "notes": ["The spectrum is that of independent particles, without local fields or spin–orbit coupling. The free electrons' damping isn't calculated, but taken as 0.1 eV. The transitions between bands are smeared by 0.1 eV, and their lifetimes, which would smooth peaks and dips, are left out.", "A reflectance is a flat surface's at normal incidence, and the colour is that of its mirror reflection in daylight. They and ε are means over polarisations. The film is free-standing and has that mean ε, and the sunlight is AM1.5G. The sphere is far smaller than the wavelength, and a value for a range is a mean over photon energy.", "The lowest plasmon is taken as the first energy at which ε₁ rises through zero with an ε₂ under 2, or under 5 if that zero is sharp. The strongest peak of energy loss can lie far higher. Over 8 eV ε₁ often grazes zero, so the plasmon can be many eV wide, and another zero could have counted. Its energy hasn't been tested against measurement."], "structure": {"cell": {"a": 8.31, "c": 5.573}, "sites": [["Hf", "6g", 0.2448, 0, 0.25], ["Nb", "4d", "1/3", "2/3", 0], ["Sn", "6g", 0.6043, 0, 0.25]], "relaxed_in": "r²SCAN", "starting_structure": "a guess, made by putting other elements into another crystal's structure, and relaxing or resizing it with learned potentials"}, "values": {"unscreened_plasma_energy_of_free_electrons_eV": 2.5, "least_unscreened_plasma_energy_over_polarisations_eV": 2.03, "polarisation_of_plasmon_and_onset": "along c", "lowest_plasmon_eV": 17.04, "interband_onset_eV": null, "reflectance_percent": {"450 nm": 44, "550 nm": 54, "633 nm": 56, "650 nm": 55}, "permittivity_at_633_nm": {"ε1": 4.3, "ε2": 26}, "interband_ε2": {"0.5 eV": 51, "0.75 eV": 29, "1 eV": 25, "1.25 eV": 22, "1.5 eV": 24, "2 eV": 26, "3 eV": 14, "5 eV": 11}, "colour_CIELAB": {"L*": 78, "a*": 1, "b*": 9, "C*": 9}, "sunlight_absorbed_by_an_opaque_piece_percent": 47, "daylight_through_a_10_nm_film_percent": 23, "width_of_hyperbolic_range_eV": 0.0, "absorption_of_a_small_sphere_in_water_um2_per_um3": {"400 to 700 nm": 14, "700 to 1350 nm": 4.4}, "mean_interband_ε2_from_800_to_2500_nm": 28}, "ground_state": {"method": "r²SCAN", "program": "dft", "energy_above_hull_meV_per_atom": 0, "magnetic_order": "none"}, "notes_on_the_results": {"notes": ["The free electrons' plasma energy is 2.50 eV (2.0 across c and 3.2 along c). The plasmon is given for light polarised along c, where the crystal conducts best. That polarisation's ε₁ first rises through zero at 0.92 eV, but with an ε₂ of 25 that is too damped to count as a plasmon. The lowest zero that is sharp, or has little loss, is the plasmon at 17.04 eV.", "Up to 8 eV, the mean ε₂ of the transitions between bands has a local peak of 11 at 6.7 eV. For light polarised along c, the ε₂ of the transitions between bands is already over 1 at 0.3 eV, the lowest energy that is looked at, so no onset is given. A clear window, in which it stays under 1 just above the plasmon, is looked for only where the plasmon lies under 5 eV.", "At 633 nm, depending on the polarisation, it reflects 55% across c and 58% along c, a contrast of 3 points.", "The absorption of a small sphere of it in water has no strong, clear peak between 0.5 and 5 eV, but rises to 40 μm² per μm³ by 5 eV. The sphere's plasmon needs ε₁ near −3.5 and a small ε₂.", "From 4.85 eV to 5.79 eV, ε₁ is negative for one polarisation and positive for another, and that is the widest of several such stretches. But to count as hyperbolic it has to be larger in size than ε₂ in both, and no such range is 0.05 eV wide. Within that stretch it comes nearest at 5.14 eV, where ε is 1.5 + 11i across c and −1.5 + 11i along c."]}, "run_times": {"this_property": ["r²SCAN single point with independent-particle optics (16 atoms, 216 k-points, 293 bands, k·p interpolation between the k-points): 4.2 min on 4 vCPUs (Intel Xeon)."]}}